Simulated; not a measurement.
{"formula": "NaY(BH4)4", "space_group": "C222_1", "property": "refractive index and optical absorption", "method": {"name": "r²SCAN by independent particles, moved to HSE06's gap, without excitons, local fields, phonons or spin–orbit coupling", "program": "dft", "known_error": "In our tests on 54 crystals with direct gaps over 1.2 eV, it missed the refractive index measured below the gap by 3% on average, while Abbe numbers were about a quarter too high, and absorption near the edge was often only half the measured."}, "notes": ["The onsets share the error of HSE06's gap. In our tests on 19 crystals other than halides to which it gave over 6 eV, HSE06 missed the measured gap, mostly an edge of absorption, by 0.65 eV on average, and was usually too narrow.", "Coordinates of k are in the reciprocal axes of the conventional cell.", "The remaining notes are on the crystal's structure and ground state.", "The gap in r²SCAN is typically 20 to 30% too narrow, by our tests."], "structure": {"cell": {"a": 8.561, "b": 12.145, "c": 9.133}, "sites": [["Na", "4a", 0.0645, 0, 0], ["Y", "4b", 0, 0.6547, 0.25], ["B", "8c", 0.0019, 0.2276, 0.9698], ["B", "8c", 0.2382, 0.4614, 0.7508], ["H", "8c", -0.0003, 0.1729, 0.4211], ["H", "8c", 0.0314, 0.3241, 0.9998], ["H", "8c", 0.102, 0.1976, 0.8807], ["H", "8c", 0.125, 0.2255, 0.5942], ["H", "8c", 0.1411, 0.4948, 0.8395], ["H", "8c", 0.1438, 0.0149, 0.7433], ["H", "8c", 0.1755, 0.466, 0.6291], ["H", "8c", 0.236, 0.1362, 0.2764]], "relaxed_in": "r²SCAN", "starting_structure": "a calculated one from the Materials Project"}, "values": {"refractive_index_at_long_wavelengths": 1.55, "electronic_permittivity": 2.41, "refractive_index_at_589_nm": 1.57, "birefringence_at_long_wavelengths": 0.002, "birefringence_at_589_nm": 0.002, "abbe_number": 42, "onset_of_direct_absorption_at_1_per_μm_eV": 7.37, "onset_above_band_gap_eV": 0.14, "onset_of_direct_absorption_at_10_per_μm_eV": 7.55, "direct_absorption_at_589_nm_per_μm": 0, "efficiency_of_an_ideal_solar_cell_0.5_μm_thick_by_direct_absorption_percent": 0.0}, "ground_state": {"method": "r²SCAN", "program": "dft", "energy_above_hull_meV_per_atom": 14, "magnetic_order": "none"}, "notes_on_the_results": {"notes": ["Every transition is moved up by 0.81 eV, which makes the least direct gap 7.30 eV, as in HSE06. The band gap in HSE06 is 7.22 eV, and without phonons nothing is absorbed between the two.", "The transition across r²SCAN's least direct gap, at a point near k = (0, 1, 0.25), is forbidden or nearly so: its Kane energy 2|p|²/m is under 0.01 eV. The first transition at that point whose mean Kane energy is 1 eV or more lies 0.24 eV higher.", "Some polarisation reaches 1 per μm at 7.35 eV, and at 7.45 eV all of them do, a spread of 0.10 eV. By axis, it is first reached at 7.45 eV along a, 7.35 eV along b and 7.41 eV along c.", "Up to 14 eV, the mean ε₂, smoothed, has peaks of 6.3 at 8.2 eV and 3.3 at 10.9 eV."]}, "run_times": {"this_property": ["HSE06 single point with band energies (44 atoms, 16 k-points, bands at 5 k-points): 31 s on 16 vCPUs (AMD EPYC).", "r²SCAN single point with independent-particle optics, 2 runs (44 atoms, 45 k-points): 17 s (1 k-point for the optics, 90 empty bands) and 91 s (129 empty bands) on 16 vCPUs (AMD EPYC).", "Together these used 37 vCPU-minutes."]}}